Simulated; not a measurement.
{"formula": "CrBrCl", "space_group": "Cm", "property": "refractive index and optical absorption", "method": {"name": "r²SCAN+U+rVV10 by independent particles, moved to HSE06's gap, without excitons, local fields, phonons or spin–orbit coupling", "program": "dft", "known_error": "We have no test on magnets, and in our tests on 54 other crystals with direct gaps over 1.2 eV, it missed the refractive index measured below the gap by 3% on average."}, "notes": ["The onsets share the error of HSE06's gap. In our tests on 44 magnetic insulators of 3d metals, HSE06 missed the measured gap, mostly an edge of absorption, by 0.7 eV on average, and was usually too wide.", "The remaining notes are on the crystal's structure and ground state.", "In our tests on five chlorides and bromides, the gap in r²SCAN with a U was up to 1.5 eV too narrow.", "r²SCAN+U+rVV10 can choose the wrong magnetic order, or give one to a crystal that really has none."], "caution": "Some of these results are doubtful; see the notes after them.", "structure": {"cell": {"a": 6.982, "b": 3.539, "c": 6.004, "beta": 94.3}, "sites": [["Cr", "2a", 0, 0, 0], ["Br", "2a", 0.346, 0, 0.743], ["Cl", "2a", 0.6426, 0, 0.2287]], "relaxed_in": "r²SCAN+U+rVV10 (U = 1 eV on Cr)", "starting_structure": "a calculated one from the Alexandria database"}, "values": {"refractive_index_at_long_wavelengths": 1.88, "electronic_permittivity": 3.54, "refractive_index_at_589_nm": 1.92, "refractive_index_at_589_nm_by_polarisation": {"at 39° from c": 1.83, "at 44° from a": 1.94, "at 4° from b": 2.0}, "birefringence_at_long_wavelengths": 0.154, "birefringence_at_589_nm": 0.17, "abbe_number": 30, "onset_of_direct_absorption_at_1_per_μm_eV": 3.29, "onset_above_band_gap_eV": 0.13, "onset_of_direct_absorption_at_10_per_μm_eV": 5.64, "direct_absorption_at_589_nm_per_μm": 0, "efficiency_of_an_ideal_solar_cell_0.5_μm_thick_by_direct_absorption_percent": 1.9}, "ground_state": {"method": "r²SCAN+U+rVV10", "program": "dft", "energy_above_hull_meV_per_atom": 7, "magnetic_order": "antiferromagnetic"}, "notes_on_the_results": {"notes": ["Every transition is moved up by 1.63 eV, which makes the least direct gap 3.25 eV, as in HSE06. The band gap in HSE06 is 3.16 eV, and without phonons nothing is absorbed between the two.", "The transition across r²SCAN+U+rVV10's least direct gap is weak: its Kane energy 2|p|²/m is 0.02 eV, as a mean over polarisations. No transition at that point up to 3.0 eV higher has a mean Kane energy of 1 eV.", "Some polarisation reaches 1 per μm at 3.26 eV, and each has done so by 4.85 eV. But they don't all reach it at once until 5.56 eV.", "Up to 10 eV, the mean ε₂, smoothed by 0.1 eV, has peaks of 0.27 at 3.5 eV, 0.23 at 4.6 eV, 3.1 at 6.0 eV and 4.9 at 8.3 eV.", "Sunlight (AM1.5G) offers 1.2 mA/cm² above the band gap of 3.16 eV, of which a film 500 nm thick on a mirror, with no reflection at its front, absorbs 0.7 by direct transitions. With only the radiative loss of a perfect absorber with that gap, a film's efficiency would be 1.9%. That is as uncertain as the absorption near the edge.", "The shift exceeds the gap that it corrects, so the strength of the absorption near the edge is uncertain. Where that absorption is strong, the index is uncertain too, even at long wavelengths. In a magnet one shift for all transitions is crude, and those within an ion's own shell, which colour many such crystals, are missing. Its magnetic order, with its orbitals, has less symmetry than the given structure, and so adds to any difference between polarisations. Domains, or warmth, would average that part out. Local fields would lower the index and the absorption most for light polarised perpendicular to its layers. In our tests on four layered semiconductors, that index less the one within the layers was 0.2 to 0.6 too high, so a large birefringence may be half the real one, and a small one many times too small or of the wrong sign.", "The remaining notes are on the crystal's structure and ground state.", "In its magnetic order, a distortion strains the crystal by up to 0.5%, which is averaged out in the structure that is given."]}, "run_times": {"this_property": ["HSE06 single point with band energies (6 atoms, 54 k-points, bands at 10 k-points, spin-polarised): 15 s on 16 vCPUs (AMD EPYC).", "r²SCAN+U+rVV10 single point with independent-particle optics (6 atoms, 288 k-points, 66 bands, k·p interpolation between the k-points, spin-polarised): 66 s on 16 vCPUs (Intel Xeon).", "r²SCAN+U+rVV10 single point with independent-particle optics (6 atoms, 288 k-points, 1 k-point for the optics, 22 empty bands, spin-polarised): 14 s on 16 vCPUs (AMD EPYC).", "Together these used 25 vCPU-minutes."]}}